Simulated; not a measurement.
{"formula": "LaY3Se4", "space_group": "Pm-3m", "property": "band gap", "method": {"name": "HSE06, without phonons or spin–orbit coupling", "program": "dft", "known_error": "In our tests HSE06 closed several narrow gaps, of up to 0.3 eV, and an optical one of 0.75 eV. A zero can also be false where the real crystal has a lower symmetry."}, "notes": ["The calculation keeps the crystal's symmetry, so it could miss a gap that needs orbitals or charges to order, or atoms to pair."], "values": {"band_gap_eV": 0.0}, "structure": {"cell": {"a": 5.837}, "sites": [["La", "1a", 0, 0, 0], ["Y", "3c", 0, 0.5, 0.5], ["Se", "1b", 0.5, 0.5, 0.5], ["Se", "3d", 0.5, 0, 0]], "relaxed_in": "r²SCAN+rVV10", "starting_structure": "a calculated one from the Alexandria database"}, "ground_state": {"method": "r²SCAN+rVV10", "program": "dft", "energy_above_hull_meV_per_atom": 42, "band_gap_eV": 0.0, "magnetic_order": "none"}, "notes_on_the_results": {"notes": ["The remaining notes are on the crystal's structure and ground state.", "Another structure of this formula, one from Alexandria in space group P6_3/mmc, lies 34 meV per atom below the crystal."]}, "run_times": {"this_property": ["HSE06 single point with band energies (8 atoms, 5×5×5 k-mesh, bands at 5 k-points): 43 s on 16 vCPUs (Intel Xeon)."]}}